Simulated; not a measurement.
{"formula": "Y6CoGa2", "space_group": "P-62m", "property": "plasma frequency and Fermi velocity", "method": {"name": "r²SCAN", "program": "The DFT code and BoltzTraP2 26.3.1", "known_error": "In our tests on 28 metals, its plasma frequencies missed the measured ones by 13% in the median and were mostly too high, most of all in the magnets Fe and FeSn, at 1.7 and 2.6 times the measured."}, "notes": ["BoltzTraP2 interpolated the bands from 90 irreducible k-points. The sums over the Fermi surface are at 300 K, without spin–orbit coupling. The plasma frequency is Drude's, unscreened. All electrons are taken to have one mean free path λ, which isn't calculated. Correlations that make electrons heavier are left out.", "These are the figures of the magnetic order that is given, and can change much with that order.", "The remaining notes are on the crystal's structure and ground state.", "r²SCAN puts the magnetic metals Cr, Fe and Co too low in energy beside many of their compounds, so one that has been made can seem unstable, most of all where that element is among its competing phases.", "r²SCAN can give a metal moments that are too large, or that the real one lacks, and can choose the wrong order."], "structure": {"cell": {"a": 8.356, "c": 3.83}, "sites": [["Y", "3f", 0.41, 0, 0], ["Y", "3g", 0.7593, 0, 0.5], ["Co", "1a", 0, 0, 0], ["Ga", "2d", "1/3", "2/3", 0.5]], "relaxed_in": "r²SCAN", "starting_structure": "a calculated one from the Alexandria database"}, "values": {"plasma_frequency_eV": 2.52, "rms_fermi_velocity_1e5_m_per_s": 2.68, "resistivity_times_mean_free_path_1e-16_ohm_m2": 24.7, "lowest_plasma_frequency_eV": 1.35, "highest_plasma_frequency_eV": 3.93, "resistivity_times_mean_free_path_along_best_axis_1e-16_ohm_m2": 11.5, "resistivity_times_mean_free_path_along_worst_axis_1e-16_ohm_m2": 57.7, "spin_polarisation_of_current_percent": 7}, "ground_state": {"method": "r²SCAN", "program": "dft", "energy_above_hull_meV_per_atom": 70, "magnetic_order": "ferrimagnetic"}, "notes_on_the_results": {"notes": ["The plasma frequency is 1.35 eV in the ab plane and 3.93 along c, with a root mean square of 2.52.", "The resistivity times λ is 57.7 × 10⁻¹⁶ Ω m² in the ab plane and 11.5 along c, with a harmonic mean of 24.7.", "The mean plasma frequency is 1.84 eV for the majority spin and 1.72 eV for the minority spin, which add in squares. In these sums the two spins have 0.60 and 0.27 states per eV and atom, with root-mean-square velocities of 2.35 and 3.30 × 10⁵ m/s. With one relaxation time, the current's spin polarisation is 7%, in favour of the majority spin.", "The remaining notes are on the crystal's structure and ground state.", "The search of magnetic orders also led to another form, with space group Pmc2_1 and 25.87 Å³ per atom, which is 3 meV per atom lower."]}, "run_times": {"this_property": ["r²SCAN single point with band energies, 3 runs (9 atoms, 468 k-points, spin-polarised): from 29 s (bands at 49 k-points) to 67 s (bands at 320 k-points) on 16 vCPUs (Intel Xeon), summing to 2.2 min.", "BoltzTraP2, band interpolation and Boltzmann transport, 2 runs (9 atoms, 15 bands): 4 s (49 irreducible k-points) and 4 s (90 irreducible k-points) on 4 vCPUs (AMD EPYC).", "Together these used 35 vCPU-minutes."]}}